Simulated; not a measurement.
{"formula": "Ca3Ag2Au9", "space_group": "Immm", "property": "plasma frequency and Fermi velocity", "method": {"name": "r²SCAN", "program": "The DFT code and BoltzTraP2 26.3.1", "known_error": "In our tests on 28 metals, its plasma frequencies missed the measured ones by 13% in the median and were mostly too high, most of all in the magnets Fe and FeSn, at 1.7 and 2.6 times the measured."}, "notes": ["BoltzTraP2 interpolated the bands from 818 irreducible k-points. The sums over the Fermi surface are at 300 K, without spin–orbit coupling. The plasma frequency is Drude's, unscreened. All electrons are taken to have one mean free path λ, which isn't calculated. Correlations that make electrons heavier are left out."], "values": {"plasma_frequency_eV": 4.16, "rms_fermi_velocity_1e5_m_per_s": 7.7, "resistivity_times_mean_free_path_1e-16_ohm_m2": 23.4, "lowest_plasma_frequency_eV": 3.58, "highest_plasma_frequency_eV": 4.95, "resistivity_times_mean_free_path_along_best_axis_1e-16_ohm_m2": 16.3, "resistivity_times_mean_free_path_along_worst_axis_1e-16_ohm_m2": 30.1}, "structure": {"cell": {"a": 4.523, "b": 9.964, "c": 13.141}, "sites": [["Ca", "2a", 0, 0, 0], ["Ca", "4i", 0, 0, 0.2943], ["Ag", "4h", 0, 0.1783, 0.5], ["Au", "2d", 0.5, 0, 0.5], ["Au", "8l", 0, 0.2807, 0.1279], ["Au", "8l", 0, 0.3663, 0.337]], "relaxed_in": "r²SCAN", "starting_structure": "a calculated one from the Alexandria database"}, "ground_state": {"method": "r²SCAN", "program": "dft", "energy_above_hull_meV_per_atom": 34, "magnetic_order": "none"}, "notes_on_the_results": {"notes": ["The plasma frequency is 4.95 eV along a, 3.81 along c and 3.58 along b, with a root mean square of 4.16. On their own k-mesh, these sums have 0.24 states per eV and atom at the Fermi level.", "The resistivity times λ is 16.3 × 10⁻¹⁶ Ω m² along a, 29.7 along c and 30.1 along b, with a harmonic mean of 23.4."]}, "run_times": {"this_property": ["r²SCAN single point with band energies, 8 runs (14 atoms, 160 k-points): from 16 s (bands at 54 k-points) to 40 s (bands at 320 k-points) on 16 vCPUs (AMD EPYC), summing to 3.8 min.", "BoltzTraP2, band interpolation and Boltzmann transport, 4 runs (14 atoms): from 6 s (7 bands, 54 irreducible k-points) to 9 s (7 bands, 818 irreducible k-points) on 4 vCPUs (Intel Xeon), summing to 27 s.", "Together these used 62 vCPU-minutes."]}}